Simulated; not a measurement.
{"property": "core-level binding energies and their shifts (XPS)", "surface": "α-cristobalite SiO₂(101) with 4.9 single silanols per nm²", "species": "What this step leaves on the surface.", "step": "Co-reactant's ligand exchange, on α-cristobalite SiO₂(101) with 4.9 single silanols per nm²: first Mo(NMe₂)₄ binds at O–H and loses NMe₂ as HNMe₂; and in this step H₂O replaces the grafted group's NMe₂ with OH, releasing HNMe₂", "equation": "O–Mo(NMe₂)₃* + H₂O → O–Mo(NMe₂)₂(OH)* + HNMe₂", "notation": "A star marks what is bound to the surface. The atoms before a grafted atom count the surface's hydrogens that its ligands have taken, and it may be bonded to more. NMe₂ is dimethylamido.", "molecules": ["Mo(NMe₂)₄, tetrakis(dimethylamido)molybdenum", "H₂O, water", "HNMe₂, dimethylamine"], "structure_from": "r²SCAN+rVV10 in our DFT code relaxed it, after a search with a learned potential. In that functional the step's energy is -0.33 eV, where a negative one is downhill. That doesn't show that the step occurs, and the product may have lower forms.", "series": ["Core levels after a step on α-cristobalite SiO₂(101) with 4.9 single silanols per nm²: first M(NMe₂)₄ binds at O–H and loses NMe₂ as HNMe₂; and in this step H₂O replaces the grafted group's NMe₂ with OH, releasing HNMe₂, changing the central atom M", "Core levels after a step on α-cristobalite SiO₂(101) with 4.9 single silanols per nm²: first a precursor of Mo binds at O–H and loses NMe₂ as HNMe₂; and in this step H₂O replaces the grafted group's NMe₂ with OH, releasing HNMe₂, changing the rest of the precursor"], "slab": "The slab was cut from the bulk crystal, with two sheets of tetrahedra. Its lowest layers are held at the bulk's places, and their cut bonds are capped with H. Its top was annealed with the learned potential PET-MAD-S 1.6, and r²SCAN+rVV10 then chose among several forms. Here its cell has 65 O, 32 Si, 28 H, Mo, 4 C and 2 N in all, on 1.63 nm², which makes 0.61 of the added species per nm².", "definition": "A binding energy is the energy that takes one electron out of that atom's core shell, with the other electrons relaxed and the nuclei held, as in the main line of an X-ray photoelectron spectrum (XPS). It counts from the clean face's vacuum level, with the substrate's own lines held where they are on the clean face, as spectra are aligned in practice. A measured spectrum counts from the sample's Fermi level, and so lies several eV lower, so it's the distances between the lines here, the substrate's included, that compare with one. A shift is this line less the other, so that a positive one is a higher binding energy. Its initial-state part is the change in the depth of the shell's Kohn–Sham level without a hole, and its final-state part is the rest, which is negative where the hole is better screened. Satellites, multiplets and vibrations are left out.", "method": "Plane-wave PAW DFT in VASP 6.6.1, in r²SCAN, HSE06 and PBEsol, all on that one structure, with a cutoff of 450 eV, real-space projectors, Gaussian smearing of 0.05 eV, the Γ point, and the Coulomb kernel cut off across the vacuum. The PAW files are O, Si_GW, H, Mo_sv, C and N_GW. Each energy is the difference of two self-consistent total energies, with and without the hole (ΔSCF). The hole is spherical and has no spin, and the rest of the core is frozen. The runs have no spin. The electron leaves the slab. Our own classical correction turns the thin slab, with a hole in every cell, into a thick solid with one hole. It treats the hole as a charge in a layered dielectric (after Komsa and Pasquarello, Phys. Rev. Lett. 110, 095505, 2013), whose permittivity is the slab's own answer to a field in r²SCAN. With a hole the bands' fillings are held, with few or no empty bands, so VASP's warnings of too few bands and of their order are expected. The energy is minimised until a step gains under 3 meV, or for at most 16 steps (twice, if those still gain over 30), in PBEsol from the ground state's orbitals, and then in each other functional from the last one's. That aims at the state which grows out of the ground state, though where the hole pulls an empty level down, electrons can drift into it. Charges are Bader's, from critic2, and count the hole's own. They're only a rough guide to a shift, since a hole makes its atom's basin swell, and the border between two atoms of one element moves easily. So a species' gain of Bader electrons overstates what the hole draws from the slab, most of all where its atom is bonded to the surface. A bond here is a distance within about 0.4 Å of the sum of two covalent radii.", "scale": "", "known_errors": "Our lab check was on OH, water and small molecules on oxides, half of them on TiO₂. r²SCAN missed 14 measured shifts between two lines of one element in one sample by 0.30 eV on average, or 11% of their mean size (HSE06 by 0.31 eV and PBEsol by 0.29 eV), and by 1.1 at most, and had the right sign in 14 of the 14 of 0.2 eV or more. It missed 4 distances between lines of unlike elements by 0.34 eV on average, or 0.16% (HSE06 by 0.26 eV and PBEsol by 0.53 eV), and by 0.5 at most. That met our own marks. It had no case like this one, with such a species on this sort of substrate, so these values' errors may be larger. A transition metal's own line in a compound is less sure: r²SCAN missed 6 measured shifts of Ti, Cr, Fe and Co between gases by 0.45 eV on average, or 18% (HSE06 by 0.30 eV). The scale of Mo is set in a metallic crystal, and carries over to other materials less well. On such scales r²SCAN's binding energies of gases were off from measurements by -0.1 to +0.1 eV for Sn, -1.2 to -0.3 eV for Ti, -1.1 to -0.3 eV for Cr, +0.3 to +0.4 eV for Fe and +0.2 to +0.9 eV for Co (at most 0.3%), and no other element was tested. A distance between such a line and another element's has that error too, and shifts between like compounds should be surer. On the molecules by which we chose the PAW files, r²SCAN's shifts differed on average from those of all-electron PySCF, whose whole core relaxes, by 0.17 eV for Mo (3%; 4 molecules; 0.04 eV in the final-state part alone), 0.03 eV for O (2%; 8 molecules; 0.05 eV in the final-state part alone), 0.04 eV for N (1%; 8 molecules; 0.02 eV in the final-state part alone), 0.05 eV for C (1%; 10 molecules; 0.03 eV in the final-state part alone) and 0.18 eV for Si (7%; 6 molecules; 0.11 eV in the final-state part alone). In tests on a few insulators and semiconductors, a line moved by 0.03 eV on average and 0.16 at most with the holes twice as far apart, at the same coverage (21 holes, in PBEsol); by 0.03 eV on average and 0.10 at most with a thicker slab (9 holes, in PBEsol); by 0.01 eV on average and 0.08 at most with a finer k-mesh (15 holes, in PBEsol); by 0.03 eV on average and 0.13 at most with a cutoff of 600 eV and exact projectors (9 holes, in r²SCAN). Between our thin slabs of one compound, the distance of the substrate's own lines from each other varies by up to about 0.4 eV (0.7 in SrTiO₃). No shift of a surface species from a free molecule was checked against measurements, and such a one also has the error of the face's vacuum level. The lines are for this coverage, and include the field of the species in the other cells. In three PBEsol tests outside metals, a quarter of the coverage moved a line by 0.14 to 0.37 eV, or 14 to 27% of the species' change to the vacuum level. A line also depends on its structure: bonds 0.02 Å shorter moved one molecule's Hf 4f by 0.22 eV.", "doubts_on_the_structure": ["The single point of the lowest product has a force of 0.19 eV/Å, where the run that made its structure had 0.03."], "substrate": {"about": "Its own lines are of a hole on one atom near the clean slab's middle, which is only 4 Å under its outermost atoms, moved by their initial-state shifts to the mean of that element's atoms there.", "binding_energy_eV": {"Si 2p3/2": {"r²SCAN": 108.64, "HSE06": 108.69, "PBEsol": 108.4}, "O 1s": {"r²SCAN": 537.97, "HSE06": 537.95, "PBEsol": 537.94}}, "electronic_permittivity_in_the_slab's_middle_in_r²SCAN": 2.2, "change_of_the_vacuum_level_from_the_clean_face's_in_r²SCAN_eV": -0.7}, "lines": [{"line": "Mo 3d5/2", "atom": "Mo1", "which_is": "Mo in C4H13MoN2O, bonded to 2 N and O, and to O of the surface", "atoms_like_it_with_itself": 1, "bond_lengths_ang": {"N": [1.9, 1.91], "O": [2.0], "surface O": [1.92]}, "height_over_the_clean_face's_outermost_heavy_atom_ang": 1.1, "binding_energy_eV": {"r²SCAN": 235.08, "HSE06": 235.64, "PBEsol": 234.77}, "shifts": [{"from": "free Mo(NMe2)4's Mo bonded to 4 N", "eV": {"r²SCAN": 1.58, "HSE06": 1.61, "PBEsol": 1.5}, "initial-state_part_in_r²SCAN_eV": 1.91, "final-state_part_in_r²SCAN_eV": -0.33}], "in_r²SCAN": {"bader_charge_without_and_with_the_hole_e": [1.97, 1.82], "species'_gain_of_bader_electrons_with_the_hole": 0.24, "correction_for_the_hole's_images_already_included_eV": 2.25}}, {"line": "O 1s", "atom": "O2", "which_is": "O in C4H13MoN2O, bonded to H and Mo", "atoms_like_it_with_itself": 1, "bond_lengths_ang": {"H": [0.96], "Mo": [2.0]}, "hydrogen_bonds": ["accepted from O, 1.64 Å from the H", "accepted from O, 1.96 Å from the H"], "height_over_the_clean_face's_outermost_heavy_atom_ang": 1.5, "binding_energy_eV": {"r²SCAN": 537.54, "HSE06": 537.53, "PBEsol": 537.59}, "shifts": [{"from": "the substrate's own line", "eV": {"r²SCAN": -0.43, "HSE06": -0.42, "PBEsol": -0.35}, "initial-state_part_in_r²SCAN_eV": -0.02, "final-state_part_in_r²SCAN_eV": -0.41}, {"from": "free H2O's O bonded to 2 H", "eV": {"r²SCAN": -2.36, "HSE06": -2.37, "PBEsol": -2.31}, "initial-state_part_in_r²SCAN_eV": 0.57, "final-state_part_in_r²SCAN_eV": -2.93}], "in_r²SCAN": {"bader_charge_without_and_with_the_hole_e": [-1.26, -0.78], "species'_gain_of_bader_electrons_with_the_hole": 0.17, "correction_for_the_hole's_images_already_included_eV": 2.23}}, {"line": "N 1s", "atom": "N3", "which_is": "N in C4H13MoN2O, bonded to 2 C and Mo", "atoms_like_it_with_itself": 2, "bond_lengths_ang": {"C": [1.46, 1.46], "Mo": [1.91]}, "height_over_the_clean_face's_outermost_heavy_atom_ang": 2.4, "binding_energy_eV": {"r²SCAN": 403.83, "HSE06": 403.89, "PBEsol": 404.01}, "shifts": [{"from": "free Mo(NMe2)4's N bonded to 2 C and Mo", "eV": {"r²SCAN": 0.76, "HSE06": 0.74, "PBEsol": 0.75}, "initial-state_part_in_r²SCAN_eV": 1.31, "final-state_part_in_r²SCAN_eV": -0.55}], "in_r²SCAN": {"bader_charge_without_and_with_the_hole_e": [-1.12, -1.12], "species'_gain_of_bader_electrons_with_the_hole": 0.16, "range_of_the_like_atoms'_initial-state_shifts_from_this_one_eV": [0.0, 0.12], "correction_for_the_hole's_images_already_included_eV": 2.26}}, {"line": "C 1s", "atom": "C4", "which_is": "C in C4H13MoN2O, bonded to 3 H and N", "atoms_like_it_with_itself": 4, "bond_lengths_ang": {"H": [1.09, 1.1, 1.1], "N": [1.46]}, "height_over_the_clean_face's_outermost_heavy_atom_ang": 2.7, "binding_energy_eV": {"r²SCAN": 291.0, "HSE06": 291.06, "PBEsol": 290.96}, "shifts": [{"from": "free Mo(NMe2)4's C bonded to 3 H and N", "eV": {"r²SCAN": 0.42, "HSE06": 0.42, "PBEsol": 0.41}, "initial-state_part_in_r²SCAN_eV": 0.85, "final-state_part_in_r²SCAN_eV": -0.43}], "in_r²SCAN": {"bader_charge_without_and_with_the_hole_e": [0.31, -0.79], "species'_gain_of_bader_electrons_with_the_hole": 0.11, "range_of_the_like_atoms'_initial-state_shifts_from_this_one_eV": [-0.32, 0.02], "correction_for_the_hole's_images_already_included_eV": 2.3}}, {"line": "O 1s", "atom": "O5", "which_is": "surface O bonded to Si, and to Mo of the species", "atoms_like_it_with_itself": 1, "bond_lengths_ang": {"Si": [1.6], "species Mo": [1.92]}, "height_over_the_clean_face's_outermost_heavy_atom_ang": -0.4, "binding_energy_eV": {"r²SCAN": 536.63, "HSE06": 536.61, "PBEsol": 536.68}, "shifts": [{"from": "the substrate's own line", "eV": {"r²SCAN": -1.35, "HSE06": -1.34, "PBEsol": -1.26}, "initial-state_part_in_r²SCAN_eV": -0.43, "final-state_part_in_r²SCAN_eV": -0.92}], "in_r²SCAN": {"bader_charge_without_and_with_the_hole_e": [-1.43, -0.84], "correction_for_the_hole's_images_already_included_eV": 2.11}}], "agreement_of_the_functionals": {"shifts_whose_sign_they_agree_on": 6, "shifts_whose_sign_they_disagree_on": 0, "their_mean_span": "0.06 eV, or 5% of the shifts' mean size"}, "clean_face's_top_atoms'_binding_energies_in_r²SCAN_eV": ["O bonded to H and Si, 0.3 Å deep: 538.52", "O bonded to 2 Si, 1.3 Å deep: 538.13", "O bonded to 2 Si, 1.9 Å deep: 538.04", "O bonded to 2 Si, 2.9 Å deep: 537.98"], "structure": {"about": "In Å, with z along the outward normal. The atoms with lines are numbered, and the rest of the species and the slab's nearest atoms follow.", "cell_ang": [[12.857, 0.0, 0.0], [-2.052, 12.692, 0.0], [0.0, 0.0, 23.0]], "atoms": ["Mo1 0.00 0.00 0.00", "O2 -1.48 1.31 0.35", "N3 1.39 0.49 1.21", "C4 0.02 -2.58 1.55", "O5 0.64 -0.93 -1.55", "N -0.73 -1.52 0.88", "C -2.08 -1.97 0.58", "H 1.05 -2.27 1.71", "H 0.02 -3.49 0.93", "H -0.43 -2.84 2.52", "H -2.63 -2.24 1.49", "H -2.64 -1.19 0.06", "H -2.07 -2.86 -0.07", "C 2.51 1.36 0.86", "C 1.44 0.17 2.64", "H 2.54 1.53 -0.21", "H 3.45 0.89 1.16", "H 2.43 2.33 1.37", "H 1.47 1.09 3.23", "H 2.35 -0.40 2.88", "H 0.57 -0.41 2.94", "H -2.00 1.11 1.14", "Si 0.49 -1.71 -2.95", "H -2.52 1.84 -0.79", "H -0.32 2.61 -0.54", "O 0.43 2.33 -1.08", "O 1.11 -0.73 -4.09", "O -3.09 2.23 -1.50", "O 1.30 -3.11 -2.93", "O -1.04 -2.12 -3.29", "O 3.03 0.71 -2.88", "O -3.52 -2.32 -2.46", "O 4.28 -0.78 -1.03", "Si 1.88 0.70 -4.01", "O -2.39 0.05 -2.90", "H 3.77 -1.59 -0.95", "Si 4.38 -0.11 -2.50", "Si 0.64 3.05 -2.54", "O -5.09 -4.03 -1.10", "O 1.91 4.04 -2.47", "Si -2.51 -1.49 -3.41", "O 0.84 1.88 -3.63"]}, "run_times": ["the ground state of a slab in VASP, in PBEsol and then r²SCAN and then HSE06, with its answer to a field (132 atoms): 1,244 s on 16 vCPUs (AMD EPYC).", "a core hole of a slab in VASP, in PBEsol and then r²SCAN and then HSE06, 5 runs (132 atoms): 942 to 5,049 s each on 16 vCPUs (AMD EPYC, Intel Xeon)."]}